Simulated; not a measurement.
{"formula": "MgZrN2", "space_group": "R-3m", "property": "doping limits", "method": {"name": "r²SCAN supercells of the charged native defects, at one k-point, corrected for their size, and set against HSE06's band edges", "program": "VASP 6.6.1, with our DFT code for the band edges and the permittivity, and pydefect 0.10.1 for the correction", "known_error": "Where two crystals' limits differed by 0.75 eV or more, the one with the lower value had reached the higher measured carrier density in 26 of 26 p-type pairs, mostly against three oxides, and 36 of 47 n-type ones, and in wide gaps the limits can be too hopeful by 0.7 eV or more."}, "notes": ["The limits are from vacancies of Mg, Zr and N; interstitial Mg, Zr and N; the antisites N on Mg, N on Zr, Mg on N, Zr on N, Zr on Mg and Mg on Zr. Net charges are in brackets, with any spin. With its electrons paired, each is taken at its usual charges, or, if it has none, at growing charges of both signs, up to one that is too great for it, and beyond 4 only as far as its ions' full charges lead. Unpaired electrons are tried where one of those states has a level for them. A listed state needn't be the defect's stable one anywhere in the gap, and at a high charge may include carriers that the host traps beside it. The supercell has 60 atoms, and its images lie 9.6 Å apart. There, at one mean-value k-point, away from Γ, VASP relaxed 102 defect structures with PBEsol, and then, with r²SCAN, each defect's best at each charge that it held. A relaxation stops, often at its first step in the second functional, once it is predicted to gain under 4 meV more in the first or 8 meV in the second, and that gain is counted. One that runs out of steps may have up to 50 meV left. The size correction (after Kumagai and Oba) uses a static permittivity of 24 to 62 by axis.", "A limit is the Fermi level at which the first of these native defects costs nothing, and says nothing of whether a dopant dissolves or is shallow.", "The remaining notes are on the crystal's structure and ground state.", "The gap in r²SCAN is typically 20 to 30% too narrow, by our tests."], "caution": "The crystal's structure or ground state is in some doubt; see the notes after the results.", "structure": {"cell": {"a": 3.214, "c": 15.383}, "sites": [["Mg", "3a", 0, 0, 0], ["Zr", "3b", 0, 0, 0.5], ["N", "6c", 0, 0, 0.2461]], "relaxed_in": "r²SCAN", "starting_structure": "a calculated one from the Alexandria database"}, "values": {"host_band_gap_eV": 2.04, "p_type_limit_above_valence_band_eV": 1.4, "n_type_limit_below_conduction_band_eV": -0.15, "growth_for_these_limits": "the best for each doping"}, "ground_state": {"method": "r²SCAN", "program": "our DFT code", "energy_above_hull_meV_per_atom": 11, "magnetic_order": "none"}, "notes_on_the_results": {"notes": ["Aligned by the mean electrostatic potential, HSE06's valence-band top lies 0.51 eV below r²SCAN's, and its conduction-band bottom 0.08 eV above r²SCAN's, whose gap is 1.45 eV with the supercell's settings. The chemical potentials are bounded by the crystal's competing phases, calculated in our DFT code with r²SCAN at 0 K, and by N₂ at 1000 K and 1 bar, with free energies from CODATA and the NIST-JANAF tables. Any lower form of its own formula is ignored.", "p-type limit: 1.40 eV, counted from the valence-band top into the gap. With the Fermi level there, Zr on Mg (2+) costs nothing. This is in the growth that favours p-type doping most, with chemical potentials, counted from the elements at 0 K, of −0.85 eV for Mg, −3.48 eV for Zr and −1.03 eV for N, in equilibrium with N₂ gas at 1000 K and 1 bar and solid Mg₃N₂ from the Materials Project.", "In that growth, with the Fermi level at the valence-band top, the formation energies, in the order in which the donors would pin it, are −2.80 eV for Zr on Mg (2+), −1.83 eV for the N vacancy (3+), −0.95 eV for the N vacancy (2+, spin 1/2), 0.41 eV for Mg on N (4+, spin 1/2), 1.38 eV for Mg on N (5+), 1.94 eV for Zr on N (6+, spin 1/2), 1.18 eV for Mg on N (3+), 2.89 eV for Zr on N (7+), 1.01 eV for interstitial Mg (2+), 2.73 eV for Zr on N (5+), 2.25 eV for interstitial Zr (4+), 0.68 eV for the N vacancy (+), 2.20 eV for interstitial N (3+), 4.53 eV for Zr on N (4+, spin 1/2), 2.55 eV for interstitial N (2+, spin 1/2), 6.42 eV for Zr on N (3+, spin 1), 3.36 eV for interstitial N (+, spin 1), 8.58 eV for Zr on N (2+, spin 1/2), 5.99 eV for N on Mg (+), 6.44 eV for N on Zr (+) and 11.08 eV for Zr on N (+). Where a defect costs more at a greater charge, by these energies it never takes that charge with the Fermi level in the gap. Zr on Mg (2+) has 6 N at 2.24 Å, where Mg had 6 N at 2.29 Å.", "n-type limit: −0.15 eV, counted from the conduction-band bottom into the gap, and so inside the band. Only with the Fermi level there would Mg on Zr (2−) cost nothing. By HSE06's edges that is too near the edge to tell whether n-type doping is hindered. This is in the growth that favours n-type doping most, with chemical potentials, counted from the elements at 0 K, of 0.00 eV for Mg, −1.72 eV for Zr and −2.34 eV for N, in equilibrium with elemental Mg and solid MgZr₃N₄ from our own calculations. The limit depends on how stable solid MgZr₃N₄ really is, for which only a predicted structure was used.", "In that growth, with the Fermi level at the conduction-band bottom, the formation energies, in the order in which the acceptors would pin it, are 0.30 eV for Mg on Zr (2−), 4.11 eV for the Zr vacancy (4−), 3.06 eV for the Mg vacancy (2−), 9.63 eV for N on Zr (5−), 9.50 eV for N on Zr (4−, spin 1/2), 7.95 eV for interstitial N (3−), 8.12 eV for N on Mg (3−), 9.38 eV for N on Zr (3−, spin 1), 12.69 eV for Zr on N (3−), 8.52 eV for N on Mg (2−, spin 1/2), 9.61 eV for N on Zr (2−, spin 1/2), 5.26 eV for interstitial N (−), 11.91 eV for Zr on N (2−, spin 1/2), 8.85 eV for N on Mg (−, spin 1), 9.90 eV for N on Zr (−) and 11.08 eV for Zr on N (−, spin 1). Where a defect costs more at a greater charge, by these energies it never takes that charge with the Fermi level in the gap. Mg on Zr (2−) has 6 N at 2.27 Å, where Zr had 6 N at 2.22 Å.", "N on Mg (3+), N on Mg (2+), N on Zr (3+) and N on Zr (2+) are left out, since each doesn't hold that charge here, and takes electrons from the valence band or from distant atoms. Mg on N (+), the N vacancy (3−), the N vacancy (−), the N vacancy (2−), interstitial N (2−), N on Mg (5−), N on Mg (4−), N on Zr (7−), N on Zr (6−) and Mg on N (−) are left out, since each doesn't hold that charge here, and gives electrons to the conduction band or to distant atoms. Whether a defect holds a charge was tested only in PBEsol or r²SCAN, so a state that is left out might be held with the Fermi level between r²SCAN's band edge and HSE06's. The n-type limit lies beyond r²SCAN's own band edge, so such a state could pin the Fermi level sooner. A hole or an electron in a wide orbital that is made of a band's own states is taken to move with that band's edge from r²SCAN to HSE06. The formation energies above include that change, which is 1.02 eV for Mg on N (5+), 0.16 eV for Zr on N (+), 1.02 eV for Zr on N (7+), 0.08 eV for Zr on N (−, spin 1), 0.16 eV for Zr on N (3−) and 0.16 eV for Zr on N (2−, spin 1/2).", "The remaining notes are on the crystal's structure and ground state.", "The crystal lies 11 meV per atom above another structure of this formula, one from the Materials Project in space group I4_1/amd."]}, "run_times": {"this_property": ["Our DFT code, r²SCAN single point (4 atoms, 196 k-points): 5 s on 4 vCPUs (AMD EPYC).", "Our DFT code, HSE06 single point with band energies (4 atoms, 432 k-points, bands at 2 k-points): 21 s on 16 vCPUs (AMD EPYC).", "Our DFT code, r²SCAN single point with band energies (4 atoms, 500 k-points, bands at 4 k-points): 5 s on 4 vCPUs (AMD EPYC).", "Our DFT code, r²SCAN DFPT Γ-point phonons, permittivity and Born charges with their ground state (4 atoms, 338 k-points, further k-points of its own for the field's response): 26 s on 4 vCPUs (AMD EPYC).", "pydefect, finite-size charge corrections, 144 runs: 1 to 8 s each on 4 vCPUs, summing to 5.5 min.", "Its runs, timed or not, include those on the perfect crystal, and any on an element, but not those behind its hull of competing phases."]}}